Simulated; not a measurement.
{"formula": "LiBaScTe3", "space_group": "Cmcm", "property": "effective masses", "method": {"name": "r²SCAN+rVV10 without spin–orbit coupling or phonons, as the bare bands' conductivity masses, averaged over each edge's carriers at 300 K", "program": "The DFT code and BoltzTraP2 26.3.1", "known_error": "In our tests against HSE06 with spin–orbit coupling, r²SCAN's mean masses were 8% off for the electrons of 12 semiconductors and 13% off for the holes of nine, which were mostly too light."}, "notes": ["A carrier's mass is the harmonic mean over directions.", "The distance to the next band is the least at one k-point, among the states within 0.1 eV of the edge.", "Spin–orbit coupling on its heavy atoms can change the masses markedly.", "Coordinates of k are in the reciprocal axes of the conventional cell.", "The remaining notes are on the crystal's structure and ground state.", "Without spin–orbit coupling, a narrow gap in r²SCAN+rVV10 of a compound of Sb, Te, Hg or Tl can be too wide as well as too narrow.", "With spin–orbit coupling a gap in r²SCAN+rVV10 is usually too narrow, so it needn't be nearer the real one than the gap without."], "structure": {"cell": {"a": 4.421, "b": 14.696, "c": 11.033}, "sites": [["Li", "4c", 0, 0.4703, 0.25], ["Ba", "4c", 0, 0.751, 0.25], ["Sc", "4a", 0, 0, 0], ["Te", "4c", 0, 0.0699, 0.25], ["Te", "8f", 0, 0.3675, 0.0486]], "relaxed_in": "r²SCAN+rVV10", "starting_structure": "a calculated one from the Alexandria database"}, "values": {"electron_mass_mₑ": 0.53, "electron_masses_by_direction_mₑ": {"along a": 0.3, "along b": 0.76, "along c": 0.96}, "electron_density_of_states_mass_mₑ": 0.58, "effective_density_of_conduction_states_at_300_K_per_cm3": 1.1e+19, "conduction_bottom_at": "zone-boundary point k = (0, 1, 0)", "distance_to_the_next_conduction_band_eV": 0.28, "hole_mass_mₑ": 0.42, "hole_masses_by_direction_mₑ": {"along c": 0.21, "along a": 0.66, "along b": 1.3}, "hole_density_of_states_mass_mₑ": 0.53, "effective_density_of_valence_states_at_300_K_per_cm3": 9.6e+18, "valence_top_at": "Γ", "distance_to_the_next_valence_band_eV": 0.06}, "ground_state": {"method": "r²SCAN+rVV10", "program": "dft", "energy_above_hull_meV_per_atom": 11, "magnetic_order": "none"}, "run_times": {"this_property": ["r²SCAN+rVV10 single point with band energies, 6 runs (12 atoms, 80 k-points): from 8 s (bands at 42 k-points) to 26 s (bands at 320 k-points) on 16 vCPUs, summing to 1.7 min.", "BoltzTraP2, band interpolation and Boltzmann transport (12 atoms, 6 bands, 548 irreducible k-points): 16 s on 4 vCPUs (AMD EPYC).", "Together these used 29 vCPU-minutes."]}}